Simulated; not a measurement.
{"formula": "Ca3Bi2F", "space_group": "Pnma", "property": "Bader charges", "method": {"name": "r²SCAN+rVV10, with Bader's analysis of the density", "program": "our DFT code", "known_error": "In our tests on over 100 crystals, our DFT code's and VASP's mean charges of an element differed by 0.01 e in the median, and by about 0.3 e at most, in perchlorates, where our DFT code's match a calculation with all the electrons."}, "notes": ["Sites are numbered by element in the order of the structure's list, and are given only where an element's atoms differ by 0.05 e or more.", "A Bader charge is not an oxidation state: in a salt it's usually smaller, and in an alloy it also counts how the atoms share the space.", "Our own script averages the atoms' charges, and gives any maximum of the density on a bond between two like atoms of a non-metal or metalloid to those atoms.", "Electrons between the atoms, as in an electride, count as an atom's unless the density has a maximum there.", "The values leave out spin–orbit coupling."], "values": {"mean_charges_e": {"Ca": 1.44, "Bi": -1.71, "F": -0.91}, "charges_of_unlike_sites_e": {"Ca1": 1.5, "Ca2": 1.42, "Ca3": 1.41, "Bi1": -1.67, "Bi2": -1.75}, "mean_basin_volumes_Å3": {"Ca": 15.0, "Bi": 53.1, "F": 15.1}}, "structure": {"cell": {"a": 9.31, "b": 3.998, "c": 17.852}, "sites": [["Ca", "4c", 0.0262, 0.25, 0.1042], ["Ca", "4c", 0.1235, 0.25, 0.5803], ["Ca", "4c", 0.3104, 0.25, 0.7711], ["Bi", "4c", 0.2477, 0.25, 0.9535], ["Bi", "4c", 0.43, 0.25, 0.2193], ["F", "4c", 0.3579, 0.25, 0.635]], "relaxed_in": "r²SCAN+rVV10", "starting_structure": "a calculated one from the Alexandria database"}, "ground_state": {"method": "r²SCAN+rVV10", "program": "our DFT code", "energy_above_hull_meV_per_atom": 36, "magnetic_order": "none"}, "notes_on_the_results": {"notes": ["The remaining notes are on the crystal's structure and ground state.", "Spin–orbit coupling takes the ground state's density of states at the Fermi level from 0.15 to 0.18 per eV per atom."]}, "run_times": {"this_property": ["Our DFT code, r²SCAN+rVV10 single point with Bader charges (24 atoms, 144 k-points): 49 s on 16 vCPUs (Intel Xeon)."]}}